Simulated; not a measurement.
{"film": "amorphous In–Ga–Zn oxide (In:Ga:Zn = 2:1:3)", "defect": "one added F", "method": "Plane-wave PAW DFT in our DFT code, at the one k-point (¼, ¼, ¼) and at the film's own fixed lattice. r²SCAN found the structures, with the middle of a smooth cutoff at 330 eV in the searches and then at 540 eV. HSE06, DD-PBE0 and HISS are single points at those structures, at 510 eV. DD-PBE0 has 1/ε∞ = 0.26 of exact exchange, by the film's calculated ε∞, and HISS is a double range-separated hybrid. An even number of electrons was relaxed without spin, and then tested for a lower magnetic state in r²SCAN, but not in the hybrids. \"HSE06, relaxed\" is no single point, but has each structure converged again in HSE06. At each charge DFT relaxed starting structures about the site. Where a first round of those gave a form of the wanted sort, with an even number of electrons, a learned potential proposed more. The lowest form of that sort was taken, which needn't be the lowest in the cell. Where hops were searched, it then settled, step by step, into any lower minimum that it reaches with its charge kept, either over less than 0.2 eV or, if that minimum is no hop away, by a way no higher than its lowest hop. The film wasn't annealed about it. Only the ion F⁻ was searched, between the film's atoms or in the place of an O that it pushes out. The first starts lay within about 3.5 Å of the chosen O, and were followed wherever they relaxed to. A formation energy has the Fermi level at the same method's conduction edge, counts F from ½F₂ at rest, and has Kumagai and Oba's correction for a charge's images. A site that has no such form, as one that traps nothing, has no value. Two sites that lead to one form count once. Each quantity is over the sites that have it in all the methods shown, if there are at least four, and a method that lacks over a fifth of its sites isn't shown. Any groups are by the metals about the defect's anion, or for a level or a filling about the O that was taken out.", "film's_making": "The film is modelled by 7 cubic, periodic and stoichiometric cells of 162 atoms, with no surface and no hydrogen of their own. A learned potential cooled each from a melt, at 10 K/ps from 1,900 to 700 K, at no pressure. 3 more of this film's cells were dropped for beginning to crystallise. r²SCAN relaxed the cells to zero pressure, though a cube keeps a shear stress of about 1 GPa, and aged them: it put a vacancy (neutral, and +2) or a proton at each O, or a hydride beside each metal atom, relaxed, undid that and relaxed again, and kept any form that was over 0.04 eV lower with no O–O or metal–metal bond. A wider search can still find lower ones. A sputtered or ALD film isn't made so, and its structure may differ.", "known_errors": {"levels": "At 30 sites of ten such defects in three compositions, r²SCAN's search was repeated with up to twice the starts and other random shakes. Of their 55 forms, 51 kept their energy within 0.05 eV. The other four differed by 0.3 to 0.5 eV (20 to 35% of r²SCAN's mean gap), two each way, so a search can miss a lower form. In cells four times as large, relaxed again in r²SCAN at the lower cutoff and with no new search, 55 formation energies moved by 0.13 eV, and 39 levels by 0.12 (root mean squares; both about 9% of that gap). Those of charged added O, of two holes and of two trapped electrons moved by up to 0.5. At the same structures, 16 r²SCAN levels differed in VASP by 0.04 eV, and 47 formation energies by 0.08 (root mean squares; 3 and 6% of that gap)."}, "lab_check": {"levels": "No energy or level of this defect in an amorphous film was compared with a measurement, so those and their trends with composition are unchecked. In crystals, the enthalpies of making ZnF₂ and GaF₃ from their metals' oxides and F₂, with O₂ given off, were compared with measured ones, at 298 K and with r²SCAN's harmonic modes. HSE06's were 2.5% off (0.05 eV for each F; a root mean square), within our bar of 0.2 eV, r²SCAN's and DD-PBE0's 3%, and HISS's 6%. HSE06's gap of amorphous InGaZnO₄ is 21% under measured ones, and DD-PBE0's and HISS's are 8 to 9% over."}, "density_g/cm³": 6.06, "sites": "14 in 7 cells, each an O that was chosen at random, apart from its cell's others", "of_which_had_their_hops_searched,_and_so_could_settle_lower": 14, "mean_gap_eV": {"r²SCAN": 1.09, "HSE06": 2.19, "DD-PBE0": 2.98, "HISS": 3.1, "HSE06, relaxed": 2.25}, "the formation energy at charge −1, in eV": {"sites": 14, "mean": {"r²SCAN": -3.01, "HSE06": -2.95, "DD-PBE0": -3.32, "HISS": -3.6, "HSE06, relaxed": -2.98}, "standard_deviation": {"r²SCAN": 0.25, "HSE06": 0.23, "DD-PBE0": 0.23, "HISS": 0.24, "HSE06, relaxed": 0.23}, "least": {"r²SCAN": -3.5, "HSE06": -3.42, "DD-PBE0": -3.79, "HISS": -4.08, "HSE06, relaxed": -3.44}, "most": {"r²SCAN": -2.69, "HSE06": -2.6, "DD-PBE0": -2.96, "HISS": -3.15, "HSE06, relaxed": -2.62}}}